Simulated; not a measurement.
{"series": "Cu(CH3)* + H* → Cu* + CH4*, on the clean faces of conductors", "what_changes": "the face", "about": "These values are gathered from the members' own records, and the series may have further members that aren't given here. A pair of members is compared in the methods that have both. The methods disagree on it if two put it in opposite orders, each by more than any stated margin, and it's otherwise too close to tell if one is within that margin. Signs are counted likewise. A percentage is null where the mean size is within the margin. Agreement between methods doesn't show that they're right.", "quantities": [{"quantity": "the reaction's energy, in eV", "methods_and_checks": ["Plane-wave PAW DFT. rev-vdW-DF2 made the structures and vibrations, from starts that learned potentials proposed, and r²SCAN+rVV10, optB88-vdW and RPBE are single points on those structures. optB88-vdW is close kin to rev-vdW-DF2, so their agreement shows little, and RPBE has no dispersion, so it binds large fragments too weakly. A star marks what is adsorbed. Each fragment is alone in its cell on a clean face, where a film that grows is crowded and rough. Energies are electronic, with no zero-point energy unless they say so. Against 9 binding energies of H, O and small molecules on Ru, Rh and Ir, derived from measurements, the mean absolute error was 0.33 eV (29% of the mean size) in rev-vdW-DF2, 0.49 (43%) in r²SCAN+rVV10, 0.33 (29%) in optB88-vdW and 0.29 (25%) in RPBE. In rev-vdW-DF2, all of them were too strong. RPBE's error is mostly that of NH₃ and two alkanes, which it binds too weakly or not at all. In rev-vdW-DF2, 7 differences between them of over 0.2 eV (0.61 on average) were 25% off, and 100% had the right sign. So rev-vdW-DF2 missed our pass mark (0.2 eV and 25%, with differences under 50% off and 85% right in sign). Trends between faces are barely tested. No measured case had a halogen, a precursor or a large ligand, or was on Mo or a compound. In all 26 whole reactions that were checked against tabulated enthalpies (of metal halides, carbonyls and RuO₄), all four methods put the way from the gaseous precursor to the film too far uphill, by a mean 1.6 to 1.9 eV a molecule (47% to 57% of the mean size). Their spread doesn't show this error, and how it's shared among the steps is unknown."], "members": [{"member": "Cu(111)", "rev-vdW-DF2": -0.57, "r²SCAN+rVV10": -0.39, "optB88-vdW": -0.64, "RPBE": -0.7}, {"member": "η₂-CuAl(001)", "rev-vdW-DF2": 0.17, "r²SCAN+rVV10": 0.34, "optB88-vdW": 0.19, "RPBE": -0.07}, {"member": "θ-CuAl₂(001)", "note": "Cu* moves distant atoms of the slab by up to 0.63 Å, so its energy may include a change of the face itself.", "rev-vdW-DF2": -0.35, "r²SCAN+rVV10": -0.5, "optB88-vdW": -0.35, "RPBE": -0.39}, {"member": "θ-CuAl₂(101)", "rev-vdW-DF2": -0.4, "r²SCAN+rVV10": -0.12, "optB88-vdW": -0.45, "RPBE": -0.71}], "agreement": {"margin": 0.05, "all methods but RPBE": {"on_each_member's_sign": {"agree": 4, "disagree": 0}, "on_each_pair's_order": {"agree": 4, "disagree": 2}}, "all methods": {"on_each_member's_sign": {"agree": 3, "disagree": 1}, "on_each_pair's_order": {"agree": 3, "disagree": 2, "too_close_to_tell": 1}}, "r²SCAN+rVV10 against rev-vdW-DF2": {"on_each_member's_sign": {"agree": 4, "disagree": 0}, "on_each_pair's_order": {"agree": 4, "disagree": 1, "too_close_to_tell": 1}, "mean_difference": 0.12, "mean_absolute_difference_as_percent_of_the_mean_size": 52.3, "mean_absolute_difference_in_changes_between_members_as_percent_of_their_mean_size": 57.3}, "optB88-vdW against rev-vdW-DF2": {"on_each_member's_sign": {"agree": 4, "disagree": 0}, "on_each_pair's_order": {"agree": 5, "disagree": 0, "too_close_to_tell": 1}, "mean_difference": -0.025, "mean_absolute_difference_as_percent_of_the_mean_size": 9.4, "mean_absolute_difference_in_changes_between_members_as_percent_of_their_mean_size": 14.1}, "RPBE against rev-vdW-DF2": {"on_each_member's_sign": {"agree": 3, "disagree": 1}, "on_each_pair's_order": {"agree": 4, "disagree": 0, "too_close_to_tell": 2}, "mean_difference": -0.18, "mean_absolute_difference_as_percent_of_the_mean_size": 48.3, "mean_absolute_difference_in_changes_between_members_as_percent_of_their_mean_size": 40.5}}}, {"quantity": "the barrier, as the rise from the reactants to the highest of them, the top and the products, in eV", "methods_and_checks": ["Plane-wave PAW DFT. rev-vdW-DF2 made the structures and vibrations, from starts that learned potentials proposed, and r²SCAN+rVV10, optB88-vdW and RPBE are single points on those structures. optB88-vdW is close kin to rev-vdW-DF2, so their agreement shows little, and RPBE has no dispersion, so it binds large fragments too weakly. A star marks what is adsorbed. Each fragment is alone in its cell on a clean face, where a film that grows is crowded and rough. Energies are electronic, with no zero-point energy unless they say so. Against 15 barriers of small molecules on Ru, Rh, Ir and NiAl, derived from measurements (three are those of functionals that match molecular beams, one of them RPBE), the mean absolute error was 0.41 eV (46% of the mean size) in rev-vdW-DF2, 0.50 (55%) in r²SCAN+rVV10, 0.35 (39%) in optB88-vdW and 0.16 (18%) in RPBE. On average rev-vdW-DF2 put the 7 from the gas 0.56 eV (77%) too low, the 5 splittings on the surface 0.29 eV (31%) too low and the 3 recombinations 0.28 eV (22%) too high. In rev-vdW-DF2, 29 differences between them of over 0.2 eV (0.87 on average) were 58% off, and 86% had the right sign. So rev-vdW-DF2 missed our pass mark (0.2 eV and 25%, with differences under 50% off and 85% right in sign). RPBE met it. Trends between faces are barely tested. No measured case had a halogen, a precursor or a large ligand, or was on Mo or a silicide. In all 26 whole reactions that were checked against tabulated enthalpies (of metal halides, carbonyls and RuO₄), all four methods put the way from the gaseous precursor to the film too far uphill, by a mean 1.6 to 1.9 eV a molecule (47% to 57% of the mean size). Their spread doesn't show this error, and how it's shared among the steps is unknown."], "members": [{"member": "Cu(111)", "rev-vdW-DF2": 0.74, "r²SCAN+rVV10": 0.79, "optB88-vdW": 0.77, "RPBE": 0.78}, {"member": "η₂-CuAl(001)", "note": "The minimum just before the top, with the reactants side by side, lies 0.23 eV below them apart, so the barrier from there is that much higher.", "rev-vdW-DF2": 1.1, "r²SCAN+rVV10": 1.12, "optB88-vdW": 1.2, "RPBE": 1.01}, {"member": "θ-CuAl₂(001)", "note": "Cu* moves distant atoms of the slab by up to 0.63 Å, so its energy may include a change of the face itself. The minimum just before the top, with the reactants side by side, lies 0.29 eV below them apart, so the barrier from there is that much higher.", "rev-vdW-DF2": 0.72, "r²SCAN+rVV10": 0.62, "optB88-vdW": 0.83, "RPBE": 0.77}, {"member": "θ-CuAl₂(101)", "rev-vdW-DF2": 1.16, "r²SCAN+rVV10": 1.4, "optB88-vdW": 1.2, "RPBE": 1.1}], "agreement": {"margin": 0.05, "all methods but RPBE": {"on_each_member's_sign": {"agree": 4, "disagree": 0}, "on_each_pair's_order": {"agree": 4, "disagree": 1, "too_close_to_tell": 1}}, "all methods": {"on_each_member's_sign": {"agree": 4, "disagree": 0}, "on_each_pair's_order": {"agree": 4, "disagree": 1, "too_close_to_tell": 1}}, "r²SCAN+rVV10 against rev-vdW-DF2": {"on_each_member's_sign": {"agree": 4, "disagree": 0}, "on_each_pair's_order": {"agree": 5, "disagree": 0, "too_close_to_tell": 1}, "mean_difference": 0.0525, "mean_absolute_difference_as_percent_of_the_mean_size": 11.0, "mean_absolute_difference_in_changes_between_members_as_percent_of_their_mean_size": 62.5}, "optB88-vdW against rev-vdW-DF2": {"on_each_member's_sign": {"agree": 4, "disagree": 0}, "on_each_pair's_order": {"agree": 4, "disagree": 0, "too_close_to_tell": 2}, "mean_difference": 0.07, "mean_absolute_difference_as_percent_of_the_mean_size": 7.5, "mean_absolute_difference_in_changes_between_members_as_percent_of_their_mean_size": 17.9}, "RPBE against rev-vdW-DF2": {"on_each_member's_sign": {"agree": 4, "disagree": 0}, "on_each_pair's_order": {"agree": 5, "disagree": 0, "too_close_to_tell": 1}, "mean_difference": -0.015, "mean_absolute_difference_as_percent_of_the_mean_size": 6.5, "mean_absolute_difference_in_changes_between_members_as_percent_of_their_mean_size": 31.0}}}]}